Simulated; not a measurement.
{"formula": "SrCa2S3", "space_group": "P-3m1", "property": "orbital make-up of the electronic states", "method": {"name": "r²SCAN, with Löwdin's projections of the states", "program": "our DFT code", "known_error": "In our tests on 61 crystals, our DFT code and VASP agreed within 0.05 eV on a centre and 1 point on a share nine times in ten, but another choice of orbitals often changes a share by 10 to 60% of itself, and typically moves a centre by 0.1 eV, or by 0.3 for an early metal's d and 0.7 for a metal's p."}, "notes": ["Our DFT code projects the states on free atoms' orbitals, made orthogonal by Löwdin's method, and our own script averages over energy, so counts and shares are approximate.", "A shell's centre is the mean energy of the middle 80% of its filled states, over all its element's atoms, and its marks are the means around their 10% and 90% points. Its count includes its share of the bonds, so a formally empty shell has one too.", "Energies are from the valence-band top, and states are counted down to −17 eV. A shell may have gaps between its marks, so its centre is a mean and needn't be a level. Weight in a distant band can pull a mark far out, and the centre too.", "The shares of the highest filled and the lowest empty state are means over any states that are degenerate with them. Those within 0.3 eV can differ, since a flatter band nearby can outweigh that state.", "The rest of the states lies in shells that aren't named, such as most elements' outer s, or in no orbital, as between the atoms. Most metals' empty p shells aren't projected on, so their neighbours' counts and shares take in part of that weight.", "The empty d shells of Sr and Ca are projected on for the shares, and not for the counts.", "The d shells of Sr and Ca are wide enough to take in part of the neighbours' states, so their weight in the filled states can be too high.", "The remaining notes are on the crystal's structure and ground state.", "The gap in r²SCAN is typically 20 to 30% too narrow, by our tests."], "structure": {"cell": {"a": 4.109, "c": 10.075}, "sites": [["Sr", "1a", 0, 0, 0], ["Ca", "2d", "1/3", "2/3", 0.339], ["S", "1b", 0, 0, 0.5], ["S", "2d", "1/3", "2/3", 0.8215]], "relaxed_in": "r²SCAN", "starting_structure": "a calculated one from the Open Quantum Materials Database"}, "values": {"filled_shells": {"S 3p": {"electrons_per_atom": 5.5, "centre_eV": -1.31, "lower_mark_eV": -2.3, "upper_mark_eV": -0.6}}, "shares_within_0.3_eV_of_the_valence_band_top_percent": {"S 3p": 94, "Ca 3d": 3, "Sr 4d": 2, "the rest": 1}, "shares_within_0.3_eV_of_the_conduction_band_bottom_percent": {"Ca 3d": 56, "Sr 4d": 38, "S 3p": 2, "the rest": 5}, "shares_of_the_highest_filled_state_percent": {"S 3p": 99, "the rest": 1}, "shares_of_the_lowest_empty_state_percent": {"Ca 3d": 57, "Sr 4d": 39, "the rest": 5}}, "ground_state": {"method": "r²SCAN", "program": "our DFT code", "energy_above_hull_meV_per_atom": 12, "magnetic_order": "none"}, "run_times": {"this_property": ["Our DFT code, r²SCAN single point with density of states, 2 runs (6 atoms, 147 k-points, 1,536-point k-mesh for the density of states): 7 s each on 16 vCPUs (AMD EPYC).", "Of these, the runs added for the analysis of the shells (methods run: r²SCAN) used 1.9 vCPU-minutes.", "Of these, the runs added for the analysis of the band edges (methods run: r²SCAN) used 1.9 vCPU-minutes.", "A calculation may also rest on runs that weren't added for it."]}}